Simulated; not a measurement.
{"formula": "Rb2LiRhBr6", "space_group": "P-3m1", "property": "phonon spectrum", "method": {"name": "harmonic phonons by finite displacements in r²SCAN+rVV10", "program": "The DFT code for the forces and phonopy 4.13 for the interpolation, with our own scripts for the force constants and sums", "known_error": "In our tests of r²SCAN on insulators without moments, the highest optical frequency at Γ, without any longitudinal shift, was typically 1.3% from the measured one (91 crystals) and the entropy at 298 K 1.2% (62), with nine in ten within about 6 and 4%, but one soft polar mode was 30% too low."}, "notes": ["The force constants are from frozen waves at 4 distinct wavevectors, on a superlattice that is at least 12 Å across.", "The LO–TO splitting is from Born charges and ε∞ found by perturbation theory with r²SCAN.", "The optical frequencies at Γ are without the shift of the longitudinal modes.", "The sums over the modes are given whether or not the crystal survives to each temperature, and leave out anharmonicity and thermal expansion.", "An instability between the calculated wavevectors could be missed, as could a weak one to a uniform strain.", "The Debye temperature is that of a Debye spectrum with the same mean frequency, and can lie far from the usual one, which rests on the sound waves.", "The dispersion's lines are in the reciprocal axes of the conventional cell, and run from Γ up to the wave that doubles the primitive cell. A point with * is interpolated, which is least sure for the lowest branches, and can make a real mode imaginary. At ζ = 0 the longitudinal modes have their shift for that direction.", "The remaining notes are on the crystal's structure and ground state.", "The crystal lies 6 meV per atom above another structure of this formula, one from our own calculations in space group Pnnm.", "In our tests on compounds of Rh, Ir, Pd, Pt or Au with oxygen or a halogen, the gap in r²SCAN+rVV10 was typically 30 to 50% narrower than HSE06's, which may itself be too wide."], "caution": "Some of these results are doubtful; see the notes after them.", "values": {"has_imaginary_modes": null, "highest_frequency_cm-1": 338, "optical_frequencies_at_gamma_cm-1": [33, 49, 51, 51, 51, 62, 62, 63, 63, 86, 101, 101, 108, 108, 116, 116, 125, 128, 170, 170, 193, 214, 214, 235, 258, 258, 308], "highest_longitudinal_frequency_at_gamma_cm-1": 338, "frequencies_at_zone_boundary_cm-1": {"M": [8, 34, 38, 42, 47, 56, 60, 61, 63, 65, 71, 77, 93, 97, 101, 102, 106, 113, 116, 121, 123, 170, 176, 189, 213, 215, 227, 256, 268, 304], "A": [21, 21, 40, 40, 43, 44, 54, 59, 59, 63, 63, 73, 82, 93, 93, 101, 113, 113, 119, 119, 137, 169, 169, 192, 234, 234, 243, 243, 251, 335], "L": [38, 40, 45, 46, 47, 61, 61, 63, 63, 64, 67, 68, 88, 93, 96, 97, 106, 112, 116, 121, 130, 169, 174, 188, 234, 236, 239, 240, 247, 315]}, "dispersion_cm-1": {"(ζ, 0, 0)": {"ζ = 0": [0, 0, 0, 33, 49, 51, 51, 51, 62, 63, 63, 83, 86, 101, 101, 108, 108, 116, 116, 125, 128, 169, 169, 193, 214, 215, 235, 258, 269, 308], "ζ = 1/4*": [4, 21, 38, 38, 46, 49, 53, 57, 62, 65, 67, 81, 89, 99, 101, 106, 107, 114, 117, 123, 124, 170, 172, 191, 214, 215, 231, 257, 268, 305], "ζ = 1/2": [8, 34, 38, 42, 47, 56, 60, 61, 63, 65, 71, 77, 93, 97, 101, 102, 106, 113, 116, 121, 123, 170, 176, 189, 213, 215, 227, 256, 268, 304]}, "(ζ, ζ, 0)": {"ζ = 0": [0, 0, 0, 33, 49, 51, 51, 51, 62, 63, 63, 83, 86, 101, 101, 108, 108, 116, 116, 125, 128, 169, 169, 193, 214, 215, 235, 258, 269, 308], "ζ = 1/3*": [6, 40, 43, 43, 49, 49, 63, 65, 65, 68, 68, 72, 94, 100, 100, 104, 104, 116, 116, 117, 121, 173, 173, 188, 214, 214, 226, 262, 262, 303], "ζ = 1/2": [8, 34, 38, 42, 47, 56, 60, 61, 63, 65, 71, 77, 93, 97, 101, 102, 106, 113, 116, 121, 123, 170, 176, 189, 213, 215, 227, 256, 268, 304]}, "(0, 0, ζ)": {"ζ = 0": [0, 0, 0, 33, 49, 51, 51, 62, 62, 63, 63, 65, 86, 101, 101, 108, 108, 116, 116, 125, 129, 169, 169, 193, 214, 214, 250, 258, 258, 338], "ζ = 1/4*": [11, 11, 31, 38, 47, 47, 52, 60, 60, 64, 64, 66, 85, 96, 96, 111, 111, 113, 117, 117, 135, 169, 169, 193, 222, 222, 251, 253, 253, 337], "ζ = 1/2": [21, 21, 40, 40, 43, 44, 54, 59, 59, 63, 63, 73, 82, 93, 93, 101, 113, 113, 119, 119, 137, 169, 169, 192, 234, 234, 243, 243, 251, 335]}}, "density_of_states": {"bin_width_cm-1": 20, "percent_of_modes": [1, 6, 17, 15, 10, 15, 5, 0, 7, 3, 3, 6, 6, 1, 0, 3, 1]}, "mean_frequency_cm-1": 121, "mean_frequency_by_element_cm-1": {"Rb": 57, "Li": 254, "Rh": 192, "Br": 108}, "debye_temperature_of_the_mean_frequency_K": 232, "widest_gap_cm-1": 34, "branch_groups": [{"branches": 21, "range_cm-1": [0, 137], "kinetic_energy_percent": {"Br": 67, "Rb": 29}}, {"branches": 2, "range_cm-1": [169, 176], "kinetic_energy_percent": {"Br": 99}}, {"branches": 1, "range_cm-1": [187, 193], "kinetic_energy_percent": {"Br": 100}}, {"branches": 5, "range_cm-1": [213, 269], "kinetic_energy_percent": {"Rh": 43, "Li": 39, "Br": 18}}, {"branches": 1, "range_cm-1": [303, 338], "kinetic_energy_percent": {"Li": 93}}], "zero_point_energy_meV_per_atom": 22.5, "vibrational_free_energy_meV_per_atom": {"50 K": 21, "100 K": 13, "200 K": -16, "298 K": -56, "600 K": -224, "1000 K": -507}, "vibrational_entropy_J_per_K_mol_atoms": {"50 K": 9.1, "100 K": 20.1, "200 K": 34.8, "298 K": 44.2, "600 K": 61.3, "1000 K": 73.9}, "isochoric_heat_capacity_J_per_K_mol_atoms": {"50 K": 12.4, "100 K": 19.0, "200 K": 23.0, "298 K": 24.0, "600 K": 24.7, "1000 K": 24.9}, "isochoric_specific_heat_at_298_K_J_per_g_K": 0.316, "mean_on_site_force_constant_N_per_m": {"Rb": 18, "Li": 27, "Rh": 265, "Br": 69}, "rms_displacement_along_one_axis_at_298_K_Å": null, "rms_displacement_along_one_axis_at_0_K_Å": null, "rms_displacement_by_axis_at_298_K_Å": null}, "structure": {"cell": {"a": 7.266, "c": 6.295}, "sites": [["Rb", "2d", "1/3", "2/3", 0.2701], ["Li", "1a", 0, 0, 0], ["Rh", "1b", 0, 0, 0.5], ["Br", "6i", 0.1623, 0.8377, 0.7295]], "relaxed_in": "r²SCAN+rVV10", "starting_structure": "a calculated one, made by putting other elements into a structure from the Materials Project or the Crystallography Open Database and relaxing it with the learned potential PET-OMat"}, "ground_state": {"method": "r²SCAN+rVV10", "program": "dft", "energy_above_hull_meV_per_atom": 6, "magnetic_order": "none"}, "notes_on_the_results": {"notes": ["The mode of 8 cm⁻¹ at M is within the calculation's noise of zero, and so might be imaginary.", "The zone's boundary is listed only where a wave doubles the cell. The softest mode there has 78% of its kinetic energy on Br and 17% on Rh, and moves the atoms mostly along c.", "A mode at Γ or on the zone's boundary is too soft, beside the calculation's noise, to be sure of its frequency or that it's real, so the displacements are unsettled and may be far off, and the sums at 50 to 200 K are less sure than the rest."]}, "run_times": {"this_property": ["r²SCAN+rVV10 single point (10 atoms, 144 k-points): 20 s on 4 vCPUs (Intel Xeon).", "r²SCAN+rVV10 single point, 34 runs: from 12 s (10 atoms, 144 k-points) to 35 s (20 atoms, 72 k-points) on 16 vCPUs (Intel Xeon), summing to 14 min.", "r²SCAN DFPT permittivity and Born charges with their ground state (10 atoms, 80 k-points, further k-points of its own for the field's response): 20 s on 16 vCPUs (Intel Xeon).", "phonopy, phonon spectrum and thermal properties from given force constants (10 atoms): 3 s on 4 vCPUs (Intel Xeon).", "phonopy, phonon density of states from given force constants (10 atoms): 2 s on 4 vCPUs (Intel Xeon).", "phonopy, phonon dispersion from given force constants (10 atoms): 2 s on 4 vCPUs (Intel Xeon).", "Together these used 3.9 vCPU-hours."]}}